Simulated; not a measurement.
{"formula": "RhSbSe", "space_group": "P2_13", "property": "shifts of the vibrations at Γ with pressure", "method": {"name": "harmonic modes at Γ, from force constants by perturbation theory in r²SCAN, in cells with 2% less and more volume, with the shape and atoms relaxed", "program": "The DFT code, with our own scripts for the modes and their slopes", "known_error": "In our tests on 14 insulators without moments, half of 62 measured slopes, all under 10 cm⁻¹ per GPa, were met within 0.4, and nine in ten within 1.1."}, "notes": ["A Grüneisen parameter is −d ln ν/d ln V, and a slope is that times the frequency over the bulk modulus, both at zero pressure and 0 K.", "In our tests, two codes' Grüneisen parameters differed by up to 0.15 for lines above 170 cm⁻¹, and mostly by up to 0.4 for those from 90 to 150, and none under 90 was compared. For a line near 90 cm⁻¹ that pressure softens fast, they were −5.9 and −4.4.", "Polar modes are taken at their transverse frequencies.", "The values leave out spin–orbit coupling."], "caution": "The crystal's structure or ground state is in some doubt; see the notes after the results.", "structure": {"cell": {"a": 6.224}, "sites": [["Rh", "4a", 0.2539, 0.2539, 0.2539], ["Sb", "4a", 0.6271, 0.6271, 0.6271], ["Se", "4a", 0.8713, 0.8713, 0.8713]], "relaxed_in": "r²SCAN", "starting_structure": "a calculated one from the Materials Project"}, "values": {"highest_mode_slope_cm-1_per_GPa": 3.3, "highest_mode_gruneisen_parameter": 1.65, "least_gruneisen_parameter_of_modes_from_50_cm-1": 0.7, "modes": [{"frequency_cm-1": 104, "symmetry": "A", "allowed_in": "Raman", "gruneisen_parameter": 0.7, "slope_cm-1_per_GPa": 0.6, "kinetic_energy_and_motion": "Sb 63%, Se 23%"}, {"frequency_cm-1": 106, "symmetry": "T", "allowed_in": "Raman and infrared", "gruneisen_parameter": 0.7, "slope_cm-1_per_GPa": 0.6, "kinetic_energy_and_motion": "Sb 47%, Rh 27%, Se 26%"}, {"frequency_cm-1": 119, "symmetry": "E", "allowed_in": "Raman", "gruneisen_parameter": 0.9, "slope_cm-1_per_GPa": 0.9, "kinetic_energy_and_motion": "Sb 51%, Rh 36%"}, {"frequency_cm-1": 156, "symmetry": "T", "allowed_in": "Raman and infrared", "gruneisen_parameter": 1.0, "slope_cm-1_per_GPa": 1.2, "kinetic_energy_and_motion": "Sb 81%"}, {"frequency_cm-1": 168, "symmetry": "E", "allowed_in": "Raman", "gruneisen_parameter": 1.7, "slope_cm-1_per_GPa": 2.4, "kinetic_energy_and_motion": "Se 71%, Sb 27%"}, {"frequency_cm-1": 173, "symmetry": "T", "allowed_in": "Raman and infrared", "gruneisen_parameter": 2.0, "slope_cm-1_per_GPa": 2.8, "kinetic_energy_and_motion": "Se 63%, Sb 19%, Rh 18%; stretches Rh–Se"}, {"frequency_cm-1": 185, "symmetry": "A", "allowed_in": "Raman", "gruneisen_parameter": 1.42, "slope_cm-1_per_GPa": 2.1, "kinetic_energy_and_motion": "Rh 77%, Sb 22%"}, {"frequency_cm-1": 189, "symmetry": "T", "allowed_in": "Raman and infrared", "gruneisen_parameter": 1.72, "slope_cm-1_per_GPa": 2.7, "kinetic_energy_and_motion": "Rh 67%, Sb 18%; stretches Rh–Sb and Rh–Se"}, {"frequency_cm-1": 199, "symmetry": "T", "allowed_in": "Raman and infrared", "gruneisen_parameter": 1.75, "slope_cm-1_per_GPa": 2.8, "kinetic_energy_and_motion": "Se 68%, Sb 17%, Rh 16%; stretches Rh–Se"}, {"frequency_cm-1": 212, "symmetry": "A", "allowed_in": "Raman", "gruneisen_parameter": 1.21, "slope_cm-1_per_GPa": 2.1, "kinetic_energy_and_motion": "Se 77%, Sb 15%"}, {"frequency_cm-1": 217, "symmetry": "T", "allowed_in": "Raman and infrared", "gruneisen_parameter": 2.06, "slope_cm-1_per_GPa": 3.6, "kinetic_energy_and_motion": "Rh 53%, Sb 40%; stretches Rh–Sb"}, {"frequency_cm-1": 223, "symmetry": "E", "allowed_in": "Raman", "gruneisen_parameter": 2.32, "slope_cm-1_per_GPa": 4.2, "kinetic_energy_and_motion": "Rh 62%, Sb 22%, Se 16%; stretches Rh–Sb and Rh–Se"}, {"frequency_cm-1": 225, "symmetry": "T", "allowed_in": "Raman and infrared", "gruneisen_parameter": 1.49, "slope_cm-1_per_GPa": 2.7, "kinetic_energy_and_motion": "Se 65%, Sb 20%, Rh 15%"}, {"frequency_cm-1": 243, "symmetry": "T", "allowed_in": "Raman and infrared", "gruneisen_parameter": 1.65, "slope_cm-1_per_GPa": 3.3, "kinetic_energy_and_motion": "Rh 57%, Se 24%, Sb 18%; stretches Rh–Sb and Rh–Se"}], "bulk_modulus_GPa": 123}, "ground_state": {"method": "r²SCAN", "program": "dft", "energy_above_hull_meV_per_atom": 0, "magnetic_order": "none"}, "notes_on_the_results": {"notes": ["A separate calculation of its harmonic spectrum, by frozen waves, found no imaginary mode at its own wavevectors.", "The remaining notes are on the crystal's structure and ground state.", "Without spin–orbit coupling, a narrow gap in r²SCAN of a compound of Sb, Te, Hg or Tl can be too wide as well as too narrow."]}, "run_times": {"this_property": ["r²SCAN relaxation in a fixed cell, 3 runs (12 atoms, 250 k-points): from 6 s (1 step) to 18 s (4 steps) on 16 vCPUs, summing to 39 s.", "r²SCAN DFPT Γ-point phonons with their ground state, 3 runs (12 atoms, 5×5×5 k-mesh): 25 to 57 s each on 16 vCPUs, summing to 1.8 min.", "Together these used 39 vCPU-minutes."]}}